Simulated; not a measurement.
{"formula": "CaVO3", "space_group": "Pnma", "property": "Raman spectrum", "method": {"name": "harmonic modes at Γ, from force constants by displacements in r²SCAN+U", "program": "The DFT code, with our own scripts for the modes and their symmetries", "known_error": "In our tests on 11 magnets with a gap, ten of them with a U, half of 62 measured Raman lines were met within 1.2%, and nine in ten within 3.8%."}, "notes": ["Only a few kinds of bond are examined in naming a mode's motion, so it may also stretch others.", "Scattering by magnons is left out.", "The remaining notes are on the crystal's structure and ground state.", "r²SCAN+U can choose the wrong magnetic order, or give one to a crystal that really has none.", "A U can give moments to a compound with one d electron that really has none, as it does the metal SrVO₃, and VO₂, whose ions really pair."], "values": {"lines_allowed_by_symmetry": 24, "strongest_line_cm-1": null, "strongest_line_percent_of_area": null, "strongest_line_efficiency_1e-9_per_cm_per_sr": null, "total_efficiency_1e-9_per_cm_per_sr": null, "lines": [{"frequency_cm-1": 145, "symmetry": "Ag", "kinetic_energy_and_motion": "O 75%, Ca 25%"}, {"frequency_cm-1": 159, "symmetry": "Ag", "kinetic_energy_and_motion": "Ca 78%, O 22%"}, {"frequency_cm-1": 164, "symmetry": "B2g", "kinetic_energy_and_motion": "Ca 73%, O 27%"}, {"frequency_cm-1": 181, "symmetry": "B2g", "kinetic_energy_and_motion": "O 77%, Ca 23%"}, {"frequency_cm-1": 182, "symmetry": "B1g", "kinetic_energy_and_motion": "O 90%"}, {"frequency_cm-1": 208, "symmetry": "B3g", "kinetic_energy_and_motion": "Ca 95%"}, {"frequency_cm-1": 225, "symmetry": "B2g", "kinetic_energy_and_motion": "Ca 97%"}, {"frequency_cm-1": 241, "symmetry": "B1g", "kinetic_energy_and_motion": "Ca 84%, O 16%"}, {"frequency_cm-1": 244, "symmetry": "Ag", "kinetic_energy_and_motion": "Ca 81%, O 19%"}, {"frequency_cm-1": 269, "symmetry": "Ag", "kinetic_energy_and_motion": "O 87%"}, {"frequency_cm-1": 321, "symmetry": "B3g", "kinetic_energy_and_motion": "O 96%"}, {"frequency_cm-1": 331, "symmetry": "Ag", "kinetic_energy_and_motion": "O 97%"}, {"frequency_cm-1": 339, "symmetry": "B1g", "kinetic_energy_and_motion": "O 98%"}, {"frequency_cm-1": 351, "symmetry": "B2g", "kinetic_energy_and_motion": "O 94%"}, {"frequency_cm-1": 437, "symmetry": "B2g", "kinetic_energy_and_motion": "O 99%"}, {"frequency_cm-1": 455, "symmetry": "Ag", "kinetic_energy_and_motion": "O 100%"}, {"frequency_cm-1": 465, "symmetry": "B3g", "kinetic_energy_and_motion": "O 100%"}, {"frequency_cm-1": 491, "symmetry": "B2g", "kinetic_energy_and_motion": "O 100%"}, {"frequency_cm-1": 525, "symmetry": "B1g", "kinetic_energy_and_motion": "O 97%; stretches V–O"}, {"frequency_cm-1": 547, "symmetry": "Ag", "kinetic_energy_and_motion": "O 100%; stretches V–O"}, {"frequency_cm-1": 558, "symmetry": "B3g", "kinetic_energy_and_motion": "O 100%; stretches V–O"}, {"frequency_cm-1": 718, "symmetry": "B1g", "kinetic_energy_and_motion": "O 98%; stretches V–O"}, {"frequency_cm-1": 753, "symmetry": "B2g", "kinetic_energy_and_motion": "O 100%; stretches V–O"}, {"frequency_cm-1": 775, "symmetry": "B3g", "kinetic_energy_and_motion": "O 100%; stretches V–O"}], "optical_modes_by_where_symmetry_allows_them": {"Raman": "7Ag + 5B1g + 7B2g + 5B3g", "infrared": "9B1u + 7B2u + 9B3u", "neither Raman nor infrared": "8Au"}}, "structure": {"cell": {"a": 5.302, "b": 7.669, "c": 5.296}, "sites": [["Ca", "4c", 0.036, 0.25, 0.4961], ["V", "4a", 0, 0, 0], ["O", "4c", 0.4851, 0.25, 0.5677], ["O", "8d", 0.2183, 0.5343, 0.7011]], "relaxed_in": "r²SCAN+U (U = 1 eV on V)", "starting_structure": "a calculated one from the Materials Project"}, "ground_state": {"method": "r²SCAN+U", "program": "dft", "energy_above_hull_meV_per_atom": 0, "magnetic_order": "antiferromagnetic"}, "notes_on_the_results": {"notes": ["The lines' areas aren't calculated. The DFT code gives a magnet's only in a GGA, and in PBEsol without a U this one has no gap, or almost none.", "A separate calculation of its harmonic spectrum, by frozen waves, found no imaginary mode at its own wavevectors."]}, "run_times": {"this_property": ["r²SCAN+U finite-difference Γ-point phonons with their ground state (20 atoms, 200 k-points, spin-polarised): 42 min on 16 vCPUs (AMD EPYC).", "PBEsol single point (20 atoms, 36 k-points, spin-polarised): 14 s on 4 vCPUs (AMD EPYC).", "Together these used 11 vCPU-hours."]}}